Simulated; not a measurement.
{"formula": "BaOsO3", "space_group": "Pm-3m", "property": "phonon-limited electrical resistivity", "method": {"name": "An attempt at harmonic phonons and their coupling to the electrons by linear response in r²SCAN, without spin–orbit coupling, and then at the Boltzmann equation, whose result our own script scales to the converged plasma energy", "program": "dft", "known_error": "In our tests it gave 0.35 to 1.6 times the measured resistivities of 37 compounds, and typically 0.85 times."}, "notes": ["The remaining notes are on the crystal's structure and ground state.", "A real form can lie above another if it is made at high pressure or temperature. DFT can also misrank two forms, as r²SCAN puts rutile above anatase, and hcp Co above bcc.", "Without a U, r²SCAN can turn an insulating oxide or halide with moments into a metal.", "The magnetic orders were compared without spin–orbit coupling, which is strong on Os, and can change which is lowest.", "r²SCAN can give a metal moments that are too large, or that the real one lacks, and can choose the wrong order."], "caution": "Some of these results are doubtful; see the notes after them.", "structure": {"cell": {"a": 4.027}, "sites": [["Ba", "1a", 0, 0, 0], ["Os", "1b", 0.5, 0.5, 0.5], ["O", "3c", 0, 0.5, 0.5]], "relaxed_in": "r²SCAN", "starting_structure": "a calculated one from the Materials Project"}, "values": {"resistivity_300K_microohm_cm": null}, "ground_state": {"method": "r²SCAN", "program": "dft", "energy_above_hull_meV_per_atom": 96, "magnetic_order": "antiferromagnetic"}, "notes_on_the_results": {"notes": ["No value is given. The ground state has moments, which a run in PBEsol didn't keep, and this calculation is of the crystal without them.", "The run for the linear response has 5.8 times as many states at the Fermi level as the ground state's, so its coupling could be that of another state. Relaxed again, its volume is 1.0% smaller. The run's numbers follow all the same. They may be far off.", "The DFT code relaxed the crystal again in r²SCAN, where its volume is 1.0% smaller. Linear response gave its harmonic phonons and their coupling to the electrons, on a mesh that stands for a supercell 12 Å wide. The electrons' smearing of 0.4 eV, with which the phonons were calculated, can hide a weak charge-density wave. For the sums over the Fermi surface, the phonons and their coupling were interpolated onto a much denser mesh.", "By the Boltzmann equation, phonons give a perfect crystal 23.8 μΩ cm at 300 K.", "Carriers, in r²SCAN: a plasma energy of 4.64 eV, 1.18 states per eV per atom at the Fermi level, and a root mean square speed of 0.30 × 10⁶ m/s. The density of states is averaged over much less than 0.1 eV, and a mean over that range differs from it.", "Scattering: λ = 0.47, and λ_tr = 0.56 with each collision counted by how much it turns the current. Half of λ_tr comes from phonons under 27.3 meV. The lifetime, by Drude's formula, is 9.54 fs.", "In μΩ cm, the resistivity is 1207 λ_tr over the square of the plasma energy in eV, times 0.85 for how fully 300 K excites the phonons, and times 0.90 for the rest: the current favours the states that scatter least, and the bands change within kT of the Fermi level. With only the temperature and the phonons' excitation changed, as in Ziman's formula, it rises by 0.425% per K at 300 K, and falls to 2.71 μΩ cm at 77 K, where that formula errs high. Half of the resistivity at 77 K comes from phonons under 13.2 meV.", "The mean free path, weighted by the current, is 4.13 nm. A square wire 8 nm wide along an edge of the cubic cell would have 36.4 μΩ cm, if its walls scatter every electron diffusely. Wires in other directions may differ: in our two tests on cubic metals, they gave up to 7% more in NiAl, and about twice as much in ReO₃.", "By Drude's formula, the resistivity is scaled from the plasma energy on the Fermi surface's mesh to the converged one. The mean free path isn't scaled, and its change with the mesh isn't given. With an eighth of the points on the mesh for the Fermi surface, the resistivity comes out 2% lower, and the wire's differs by 2%. The density of states on the mesh for the Fermi surface is 3% below the converged one, so λ is probably about as much too low. The figure that is given for the states at the Fermi level is the converged one, and not the mesh's. The phonons' own mesh wasn't refined. The phonons were calculated directly at none of the wavevectors that would double the primitive cell, so an instability there could be missed.", "The Fermi level lies on a narrow peak, where the density of states is 59% above its mean over about 0.2 eV either way. The smeared phonons don't feel that peak, and scattering would wash it out, so λ may be too high. Spin–orbit coupling is left out, which may matter with Os.", "The remaining notes are on the crystal's structure and ground state.", "Another structure of this formula, one built by analogy with a form of BaRuO₃, in space group P6_3/mmc, lies 46 meV per atom below the crystal.", "In its magnetic order, a distortion strains the crystal by up to 1.2%, which is averaged out in the structure that is given.", "Spin–orbit coupling takes the ground state's density of states at the Fermi level from 0.20 to 0.41 per eV per atom.", "By the formula's charges, its Os has four 5d electrons, and in an octahedron spin–orbit coupling usually leaves such an ion with no moment (J = 0). So the real crystal may well have no moments on Os, and no order of them. In our tests K₂OsBr₆ and Ba₂YIrO₆ kept their moments even with the coupling, though both are really non-magnetic (Warzanowski et al., doi:10.1103/PhysRevB.108.125120, 2023; and Hammerath et al., arXiv:1707.06027, 2017)."]}, "run_times": {"this_property": ["r²SCAN single point, 2 runs (5 atoms): 5 s (128 k-points) and 7 s (1,372 k-points) on 4 vCPUs (Intel Xeon).", "r²SCAN relaxation (5 atoms, 9×9×9 k-mesh, 4 steps): 8 s on 4 vCPUs (Intel Xeon).", "r²SCAN DFPT electron–phonon coupling with its ground state, Boltzmann resistivity and Eliashberg equations (5 atoms, 9×9×9 k-mesh, 3×3×3 q-mesh, 24×24×24 fine k- and q-mesh): 4.0 min on 16 vCPUs (Intel Xeon).", "Together these used 66 vCPU-minutes."]}}